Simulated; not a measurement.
{"formula": "KMn(CO3)F", "space_group": "P-6c2", "property": "band gap and magnetic moments under pressure", "method": {"name": "r²SCAN+U (U = 1.7 eV on Mn), from cells of slightly less and more volume with the shape and atoms relaxed, at 0 K", "program": "dft", "known_error": "In our tests of r²SCAN on nine mostly stiff crystals without moments, the gap's dE/d ln V was on average 1.0 eV from the measured one and its dE/dP 7 meV per GPa, though a soft crystal's error per GPa can be many times that, and those tests say nothing of a magnet's slopes."}, "notes": ["The remaining notes are on the crystal's structure and ground state.", "In our tests on oxides of divalent Mn or Ni, the gap in r²SCAN with a U was mostly too narrow, by up to 1.8 eV.", "r²SCAN+U can choose the wrong magnetic order, or give one to a crystal that really has none."], "caution": "Some of these results are doubtful; see the notes after them.", "values": {"gap_slope_with_pressure_meV_per_GPa": 1.6, "gap_slope_with_log_volume_eV": -0.08, "least_direct_gap_slope_with_log_volume_eV": -0.35, "log_moment_slope_with_log_volume": 0.05, "hydrostatic_bulk_modulus_GPa": 51.9}, "structure": {"cell": {"a": 5.118, "c": 8.456}, "sites": [["K", "2a", 0, 0, 0], ["Mn", "2d", "1/3", "2/3", 0.25], ["C", "2f", "2/3", "1/3", 0.25], ["O", "6k", 0.3949, 0.1094, 0.25], ["F", "2c", "1/3", "2/3", 0]], "relaxed_in": "r²SCAN+U (U = 1.7 eV on Mn)", "starting_structure": "a calculated one from the Open Quantum Materials Database"}, "ground_state": {"method": "r²SCAN+U", "program": "dft", "energy_above_hull_meV_per_atom": 0, "band_gap_eV": 4.19, "magnetic_order": "antiferromagnetic"}, "notes_on_the_results": {"notes": ["With 2% less and more volume (steps of 0.02 in ln V), and the shape and atoms relaxed, in the same magnetic order, the pressure changes by +1.09 and −0.98 GPa, which is a bulk modulus of 51.9 GPa. Each 1% of volume changes a by 0.36% and c by 0.27%.", "The r²SCAN+U gap changes by +1 meV when squeezed and by −3 meV when stretched, so dE/d ln V is −0.08 eV and dE/dP is 1.6 meV per GPa. The two sides differ, so that slope is rough.", "The least direct gap changes by +6 meV when squeezed and by −8 meV when stretched, so its dE/d ln V is −0.35 eV and its dE/dP is 6.8 meV per GPa.", "The integral of the spin density's size, which is 0.70 μB per atom, changes by −0.09% when squeezed and by +0.09% when stretched, so d ln m/d ln V is 0.05.", "A slope of under 1 eV in the volume is within the method's error, so even its sign is unsure."]}, "run_times": {"this_property": ["r²SCAN+U relaxation in a fixed cell, 6 runs (28 atoms, 90 k-points, spin-polarised): from 35 s (2 steps) to 60 s (5 steps) on 16 vCPUs (AMD EPYC), summing to 4.6 min.", "r²SCAN+U single point with band energies, 3 runs (28 atoms, 90 k-points, bands at 47 k-points, spin-polarised): 38 to 42 s each on 16 vCPUs (AMD EPYC), summing to 2.0 min.", "Together these used 1.8 vCPU-hours."]}}